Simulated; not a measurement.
{"material": "amorphous Hf₆₇Al₂₇Zr₆ oxide", "nominal_atomic_percent": {"Al": 9.42, "Hf": 23.39, "O": 65.1, "Zr": 2.09}, "how_its_cells_were_made": "The learned potential PET-MAD-S 1.6 cooled 6 melts of about 102 atoms (starting temperature 4000 to 4500 K) at 87 to 99 K/ps, with its pressure corrected to DFT's, to 45% of their starting temperature, and then to 300 K in a few ps. VASP, in r²SCAN+rVV10 without spin, then relaxed each glass's atoms and volume at 0 K. Springs kept the hot anions from pairing. So fast a quench leaves more disorder than a real glass has, and the composition may really crystallise or unmix.", "cell": "Number 6 of 6. One cell's values scatter about the glass's.", "atoms_in_the_cell": {"Al": 10, "Hf": 24, "O": 67, "Zr": 2}, "structure": {"method": "A learned potential's quench, last relaxed in r²SCAN+rVV10 by our DFT code.", "cubic_cell_side_angstrom": 10.789, "positions_angstrom": {"Al": [[0.69, 1.53, 7.0], [3.59, 6.05, 4.76], [4.96, 10.49, 0.19], [7.2, 8.96, 9.18], [4.91, 6.44, 7.62], [7.8, 6.21, 7.62], [4.45, 9.57, 7.9], [6.55, 8.3, 2.41], [9.07, 6.41, 1.35], [7.93, 3.07, 9.08]], "Hf": [[0.32, 4.45, 0.35], [3.51, 8.96, 3.04], [6.9, 0.6, 3.24], [2.55, 4.57, 7.76], [0.68, 7.29, 3.17], [10.14, 4.17, 6.61], [3.6, 4.62, 10.72], [5.72, 6.98, 0.11], [5.73, 1.37, 8.17], [1.24, 3.96, 3.27], [0.03, 6.71, 8.88], [10.42, 9.82, 9.01], [6.42, 3.12, 0.71], [3.78, 1.69, 2.36], [9.57, 8.39, 6.32], [5.84, 3.92, 5.66], [5.96, 8.62, 5.27], [0.84, 10.65, 4.22], [0.05, 1.4, 1.46], [3.65, 1.48, 5.4], [8.26, 6.17, 4.49], [8.8, 3.21, 3.36], [9.31, 9.71, 1.26], [2.19, 1.46, 9.9]], "O": [[9.87, 7.46, 4.47], [0.34, 8.39, 7.58], [7.67, 9.65, 2.39], [7.84, 1.43, 8.38], [9.0, 7.33, 8.36], [2.16, 7.84, 1.93], [8.59, 4.36, 8.09], [9.12, 5.93, 6.31], [6.82, 7.39, 3.88], [8.89, 0.96, 1.77], [0.98, 0.56, 8.43], [7.47, 7.23, 1.13], [4.85, 4.91, 4.35], [0.57, 1.8, 3.43], [2.97, 3.16, 9.33], [3.32, 9.05, 9.08], [4.89, 8.13, 6.99], [7.02, 2.77, 2.56], [8.38, 1.53, 4.39], [2.21, 1.29, 1.1], [4.03, 3.09, 6.59], [5.69, 5.01, 0.43], [7.72, 4.19, 4.9], [10.77, 10.74, 10.75], [8.53, 5.32, 2.69], [6.1, 2.92, 9.39], [5.67, 0.87, 1.37], [9.79, 5.89, 10.56], [3.0, 0.13, 3.63], [7.06, 10.32, 5.22], [0.7, 5.57, 7.32], [4.17, 7.69, 4.49], [6.27, 5.47, 6.9], [1.55, 5.33, 9.68], [0.65, 8.25, 10.06], [3.66, 6.69, 10.78], [5.16, 1.57, 4.02], [4.26, 0.2, 6.84], [6.19, 10.12, 8.22], [10.05, 10.19, 5.4], [5.47, 9.65, 3.45], [6.51, 7.16, 8.89], [10.39, 4.11, 4.6], [4.35, 3.03, 0.99], [10.32, 3.35, 1.94], [5.0, 7.75, 1.83], [1.97, 5.74, 4.07], [6.46, 2.04, 6.39], [3.5, 5.88, 6.52], [1.67, 8.79, 4.23], [8.26, 3.34, 10.76], [2.91, 2.87, 3.76], [0.49, 2.55, 10.42], [0.16, 10.24, 2.4], [9.85, 2.07, 6.66], [4.26, 0.73, 9.66], [1.2, 3.18, 7.16], [9.94, 7.88, 1.84], [3.56, 9.84, 1.03], [2.12, 4.22, 1.33], [0.24, 5.64, 2.1], [8.67, 9.39, 10.12], [8.9, 9.93, 7.6], [1.74, 0.91, 5.78], [4.21, 5.32, 8.8], [5.99, 9.14, 10.54], [7.57, 7.74, 6.24]], "Zr": [[8.27, 0.75, 6.35], [2.56, 8.34, 10.77]]}}, "density": {"method": "The volume that VASP's r²SCAN+rVV10 gave after the learned potential's quench.", "known_error": "It was 4% from the measured density (root mean square) in 45 oxide glasses and dense films.", "g_per_cm3": 7.68}, "thermal_conductivity": {"method": "Calculated by the harmonic theory of Allen and Feldman, in r²SCAN+rVV10 without spin, by our plane-wave PAW DFT code. That relaxed the cell's atoms again at its volume, to 0.003 eV/Å, and found its force constants by perturbation theory, at 500 eV and Γ. They were interpolated to 4×4×4 wavevectors, with the long-ranged forces of the Born charges. A mode's diffusivity sums its couplings to the others by the heat flux, and we gave that sum's delta function a Gaussian's standard deviation of 1.2 meV, which is four spacings of the lower half of the modes. The modes have Bose–Einstein statistics, and the structure is frozen at every temperature. Anharmonicity, the long free paths of sound waves, any electrons' heat and a film's interfaces are left out.", "known_error": "It usually reads low, and it failed its check on films. For about 55 bulk oxide glasses at room temperature, it gave a median 0.8 of the measured value, and 0.65 to 1.1 for eight in ten. About a quarter of those were measured as diffusivities, which we multiplied by our own heat capacities. For 19 oxide and nitride films the median was 0.8 too, but that range was 0.5 to 1.6, and it predicted the changes between one laboratory's films no better than assuming none. In–Zn and In–Ga–Zn oxides read 0.45 to 0.75, and no oxide of Hf or Zr could be checked. Other temperatures are nearly unchecked, and the cold values can be much lower still, as Si₃N₄'s was at 100 K.", "cautions": ["Some of these results are doubtful; see the notes after them."], "at_300_k_w_per_m_k": 0.884, "along_x_y_and_z_at_300_k_w_per_m_k": [0.866, 0.924, 0.863], "by_temperature_w_per_m_k": {"100 K": 0.415, "150 K": 0.584, "200 K": 0.715, "250 K": 0.813, "300 K": 0.884, "400 K": 0.975, "500 K": 1.03, "600 K": 1.06}, "notes_on_the_results": {"cautions": ["In this cell, some interpolated modes away from Γ are imaginary, and are left out."]}}, "dielectric_response": {"method": "Perturbation theory in r²SCAN+rVV10 by our DFT code, on a shifted 2×2×2 mesh, with the ions' part from the harmonic modes at Γ. One soft mode can dominate that part in a cell.", "known_error": "These weren't themselves checked against measurements. In 356 oxide cells both constants were a median 2% above those of a method in VASP, whose static constant erred by about 25% against measured oxides. That one was 1.6 to 1.8 times too high for five of nine films with much La or Zr, and only 0.4 to 0.6 of the four highest measured constants, those of Nb₂O₅, SrTa₂O₆, LaLuO₃ and a bismuth borate.", "electronic_dielectric_constant": 3.96, "static_dielectric_constant": 18.3, "mean_born_charges_e": {"Al": 3.02, "Hf": 4.86, "O": -2.34, "Zr": 5.08}}, "run_times": ["r²SCAN+rVV10 relaxation, perturbation theory with a field and Allen–Feldman sums in our DFT code (103 atoms): 812 s on 16 vCPUs (AMD EPYC)."]}